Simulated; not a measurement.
{"formula": "Fe3Rh2Ir6", "space_group": "P-1", "property": "orbital make-up of the electronic states", "method": {"name": "r²SCAN, with Löwdin's projections of the states", "program": "our DFT code", "known_error": "In our tests on 61 crystals, our DFT code and VASP agreed within 0.05 eV on a centre and 1 point on a share nine times in ten, but another choice of orbitals often changes a share by 10 to 60% of itself, and typically moves a centre by 0.1 eV, or by 0.3 for an early metal's d and 0.7 for a metal's p."}, "notes": ["Our DFT code projects the states on free atoms' orbitals, made orthogonal by Löwdin's method, and our own script averages over energy, so counts and shares are approximate.", "A shell's centre is the mean energy of the middle 80% of its filled states, over all its element's atoms, and its marks are the means around their 10% and 90% points. Its count includes its share of the bonds, so a formally empty shell has one too.", "Energies are from the Fermi level, and states are counted down to −12 eV. A shell may have gaps between its marks, so its centre is a mean and needn't be a level. Weight in a distant band can pull a mark far out, and the centre too.", "Densities of states are of both spins, and are converged to about 5%, except beside narrow peaks and in dips. Those at the Fermi level are averaged over about 0.1 eV, so beside a steep edge they take in its tail.", "The rest of the states lies in shells that aren't named, such as most elements' outer s, or in no orbital, as between the atoms. Most metals' empty p shells aren't projected on, so their neighbours' counts and shares take in part of that weight.", "These states are calculated without spin–orbit coupling, which would split Ir 5d.", "The remaining notes are on the crystal's structure and ground state.", "r²SCAN puts the magnetic metals Cr, Fe and Co too low in energy beside many of their compounds, so one that has been made can seem unstable, most of all where that element is among its competing phases.", "r²SCAN can give a metal moments that are too large, or that the real one lacks, and can choose the wrong order."], "values": {"filled_shells": {"Fe 3d": {"electrons_per_atom": 6.5, "centre_eV": -3.55, "lower_mark_eV": -5.8, "upper_mark_eV": -1.0}, "Rh 4d": {"electrons_per_atom": 8.2, "centre_eV": -3.15, "lower_mark_eV": -6.0, "upper_mark_eV": -0.8}, "Ir 5d": {"electrons_per_atom": 7.9, "centre_eV": -3.68, "lower_mark_eV": -6.4, "upper_mark_eV": -0.9}}, "states_at_the_fermi_level_per_eV_per_atom": 0.78, "mean_states_per_eV_per_atom_in_ranges_from_the_fermi_level": {"−1.5 to 0 eV": 1.0, "−0.3 to 0 eV": 0.78, "0 to 0.3 eV": 0.88, "0 to 1.5 eV": 1.06}, "shares_at_the_fermi_level_percent": {"Ir 5d": 53, "Fe 3d": 21, "Rh 4d": 18, "the rest": 8}, "states_at_the_fermi_level_per_eV_per_atom_of_its_element": {"Fe 3d": 0.6, "Rh 4d": 0.77, "Ir 5d": 0.76}}, "structure": {"cell": {"a": 4.623, "b": 6.046, "c": 6.011, "alpha": 107.57, "beta": 104.84, "gamma": 98.31}, "sites": [["Fe", "1a", 0, 0, 0], ["Fe", "2i", 0.0922, 0.8137, 0.3633], ["Rh", "2i", 0.2698, 0.4526, 0.0893], ["Ir", "2i", 0.1855, 0.6415, 0.7252], ["Ir", "2i", 0.3521, 0.2669, 0.45], ["Ir", "2i", 0.4576, 0.0917, 0.8144]], "relaxed_in": "r²SCAN", "starting_structure": "a calculated one from the Alexandria database"}, "ground_state": {"method": "r²SCAN", "program": "our DFT code", "energy_above_hull_meV_per_atom": 48, "magnetic_order": "antiferromagnetic"}, "notes_on_the_results": {"notes": ["Within 1.5 eV of the Fermi level the density of states, per eV and atom and averaged over about 0.1 eV, is highest (1.38) at +1.40 eV. Within 1.5 eV of the Fermi level it is lowest (0.77) at −0.10 eV."]}, "run_times": {"this_property": ["Our DFT code, r²SCAN single point with density of states (22 atoms, 196 k-points, 1,152-point k-mesh for the density of states, spin-polarised): 9.3 min on 16 vCPUs (AMD EPYC)."]}}